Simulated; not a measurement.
{"series": "On ScF₃(100) at its fivefold site, a reagent hands one Cl to one Sc atom that has 1 already, and leaves with one of the surface's halogen atoms", "what_changes": "the reagent", "about": "These values are gathered from the members' own records, and the series may have further members that aren't given here. A pair of members is compared in the methods that have both. The methods disagree on it if two put it in opposite orders, each by more than any stated margin, and it's otherwise too close to tell if one is within that margin. Signs are counted likewise. A percentage is null where the mean size is within the margin. Agreement between methods doesn't show that they're right.", "quantities": [{"quantity": "the adsorption energy, in eV", "methods_and_checks": ["A model of a step in thermal atomic layer etching. Materials and reagents are varied systematically, so this pair needn't be a known or workable etch. A star marks what is bound to the surface. Each gas is the one written molecule, though some would condense or form dimers, as those of Al and Ga do strongly. Plane-wave PAW DFT on slabs in the DFT code, with no zero-point terms. A learned potential proposed the structures, r²SCAN+rVV10 converged them, and any other method is a single point on those. This sort missed our check against the temperatures at which chlorosilanes begin to exchange Cl for F on fluoride powders, which tests only an order. Over 14 cases, the path's highest point over the free reagent in r²SCAN+rVV10 put 16 of 22 like pairs (73%) in the measured order, where the mark was 75% and chance gives 50%. No other reagent or sort of surface was tested. Si(CH₃)₄, which doesn't react, lay above SiCl₄ on 5 of the 5 fluorides that have both values, where the mark was 5 of 6. No single step's measured barrier was found. RPBE has no dispersion term, so can put a state that dispersion binds, as it does a large adsorbed molecule, far too high. The methods' agreement is therefore also counted without it. A search with twice the effort and another seed led DFT to a highest saddle or a product over 0.1 eV lower in 8 of 28 repeated cases (by up to 1.19 eV), and to another sort of outcome in 3. On bare oxides alone, it found a lower one in 4 of 7. "], "members": [{"member": "AlCl(CH₃)₂", "note": "F* + AlCl(CH₃)₂ → Cl* + AlF(CH₃)₂. The gas is bound as an adduct, by its Al to the surface's F. Its own record lists a doubt.", "r²SCAN+rVV10": -2.24, "HSE06-D3(BJ)": -2.21, "rev-vdW-DF2": -1.91, "RPBE": -1.1, "ωB97M-V": -2.23}, {"member": "BCl₃", "note": "F* + BCl₃ → Cl* + BFCl₂. The gas is bound as an adduct, by its B to the surface's F. Its own record lists a doubt.", "r²SCAN+rVV10": -1.4, "HSE06-D3(BJ)": -1.32, "rev-vdW-DF2": -1.07, "RPBE": -0.13, "ωB97M-V": -1.44}, {"member": "TiCl₄", "note": "No reliable value was found."}], "agreement": {"margin": 0.03, "all methods but RPBE": {"on_each_member's_sign": {"agree": 2, "disagree": 0}, "on_each_pair's_order": {"agree": 1, "disagree": 0}}, "all methods": {"on_each_member's_sign": {"agree": 2, "disagree": 0}, "on_each_pair's_order": {"agree": 1, "disagree": 0}}, "HSE06-D3(BJ) against r²SCAN+rVV10": {"on_each_member's_sign": {"agree": 2, "disagree": 0}, "on_each_pair's_order": {"agree": 1, "disagree": 0}, "mean_difference": 0.055, "mean_absolute_difference_as_percent_of_the_mean_size": 3.0, "mean_absolute_difference_in_changes_between_members_as_percent_of_their_mean_size": 6.0}, "rev-vdW-DF2 against r²SCAN+rVV10": {"on_each_member's_sign": {"agree": 2, "disagree": 0}, "on_each_pair's_order": {"agree": 1, "disagree": 0}, "mean_difference": 0.33, "mean_absolute_difference_as_percent_of_the_mean_size": 18.1, "mean_absolute_difference_in_changes_between_members_as_percent_of_their_mean_size": 0.0}, "ωB97M-V against r²SCAN+rVV10": {"on_each_member's_sign": {"agree": 2, "disagree": 0}, "on_each_pair's_order": {"agree": 1, "disagree": 0}, "mean_difference": -0.015, "mean_absolute_difference_as_percent_of_the_mean_size": 1.4, "mean_absolute_difference_in_changes_between_members_as_percent_of_their_mean_size": 6.0}, "RPBE against r²SCAN+rVV10": {"on_each_member's_sign": {"agree": 2, "disagree": 0}, "on_each_pair's_order": {"agree": 1, "disagree": 0}, "mean_difference": 1.21, "mean_absolute_difference_as_percent_of_the_mean_size": 66.2, "mean_absolute_difference_in_changes_between_members_as_percent_of_their_mean_size": 15.5}}}, {"quantity": "the reaction energy, in eV", "methods_and_checks": ["A model of a step in thermal atomic layer etching. Materials and reagents are varied systematically, so this pair needn't be a known or workable etch. A star marks what is bound to the surface. Each gas is the one written molecule, though some would condense or form dimers, as those of Al and Ga do strongly. Plane-wave PAW DFT on slabs in the DFT code, with no zero-point terms. A learned potential proposed the structures, r²SCAN+rVV10 converged them, and any other method is a single point on those. This sort missed our check against the temperatures at which chlorosilanes begin to exchange Cl for F on fluoride powders, which tests only an order. Over 14 cases, the path's highest point over the free reagent in r²SCAN+rVV10 put 16 of 22 like pairs (73%) in the measured order, where the mark was 75% and chance gives 50%. No other reagent or sort of surface was tested. Si(CH₃)₄, which doesn't react, lay above SiCl₄ on 5 of the 5 fluorides that have both values, where the mark was 5 of 6. No single step's measured barrier was found. RPBE has no dispersion term, so can put a state that dispersion binds, as it does a large adsorbed molecule, far too high. The methods' agreement is therefore also counted without it. A search with twice the effort and another seed led DFT to a highest saddle or a product over 0.1 eV lower in 8 of 28 repeated cases (by up to 1.19 eV), and to another sort of outcome in 3. On bare oxides alone, it found a lower one in 4 of 7. "], "members": [{"member": "AlCl(CH₃)₂", "note": "F* + AlCl(CH₃)₂ → Cl* + AlF(CH₃)₂. The surface after is in the lowest form that was found with the ligand on that atom, and not the path's own. Its own record lists a doubt.", "r²SCAN+rVV10": -0.15, "rev-vdW-DF2": -0.01, "RPBE": 0.41, "HSE06-D3(BJ)": -0.05, "ωB97M-V": -0.15}, {"member": "BCl₃", "note": "F* + BCl₃ → Cl* + BFCl₂. The surface after is in the lowest form that was found with the ligand on that atom, and not the path's own. Its own record lists a doubt.", "r²SCAN+rVV10": -0.54, "rev-vdW-DF2": -0.32, "RPBE": 0.08, "HSE06-D3(BJ)": -0.45, "ωB97M-V": -0.55}, {"member": "TiCl₄", "note": "F* + TiCl₄ → Cl* + TiFCl₃. The surface after is in the lowest form that was found with the ligand on that atom, and not the path's own. Its own record lists a doubt.", "r²SCAN+rVV10": -0.15, "rev-vdW-DF2": 0.02, "RPBE": 0.37, "HSE06-D3(BJ)": -0.05, "ωB97M-V": -0.18}], "agreement": {"margin": 0.03, "all methods but RPBE": {"on_each_member's_sign": {"agree": 1, "disagree": 0, "too_close_to_tell": 2}, "on_each_pair's_order": {"agree": 2, "disagree": 0, "too_close_to_tell": 1}}, "all methods": {"on_each_member's_sign": {"agree": 0, "disagree": 3}, "on_each_pair's_order": {"agree": 2, "disagree": 0, "too_close_to_tell": 1}}, "rev-vdW-DF2 against r²SCAN+rVV10": {"on_each_member's_sign": {"agree": 1, "disagree": 0, "too_close_to_tell": 2}, "on_each_pair's_order": {"agree": 2, "disagree": 0, "too_close_to_tell": 1}, "mean_difference": 0.177, "mean_absolute_difference_as_percent_of_the_mean_size": 63.1, "mean_absolute_difference_in_changes_between_members_as_percent_of_their_mean_size": 20.5}, "HSE06-D3(BJ) against r²SCAN+rVV10": {"on_each_member's_sign": {"agree": 3, "disagree": 0}, "on_each_pair's_order": {"agree": 2, "disagree": 0, "too_close_to_tell": 1}, "mean_difference": 0.0967, "mean_absolute_difference_as_percent_of_the_mean_size": 34.5, "mean_absolute_difference_in_changes_between_members_as_percent_of_their_mean_size": 2.6}, "ωB97M-V against r²SCAN+rVV10": {"on_each_member's_sign": {"agree": 3, "disagree": 0}, "on_each_pair's_order": {"agree": 2, "disagree": 0, "too_close_to_tell": 1}, "mean_difference": -0.0133, "mean_absolute_difference_as_percent_of_the_mean_size": 4.8, "mean_absolute_difference_in_changes_between_members_as_percent_of_their_mean_size": 7.7}, "RPBE against r²SCAN+rVV10": {"on_each_member's_sign": {"agree": 0, "disagree": 3}, "on_each_pair's_order": {"agree": 2, "disagree": 0, "too_close_to_tell": 1}, "mean_difference": 0.567, "mean_absolute_difference_as_percent_of_the_mean_size": 202.4, "mean_absolute_difference_in_changes_between_members_as_percent_of_their_mean_size": 25.6}}}]}